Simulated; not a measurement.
{"formula": "NiAuGe2", "space_group": "P-3m1", "property": "Bader charges", "method": {"name": "r²SCAN, with Bader's analysis of the density", "program": "our DFT code", "known_error": "In our tests on over 100 crystals, our DFT code's and VASP's mean charges of an element differed by 0.01 e in the median, and by about 0.3 e at most, in perchlorates, where our DFT code's match a calculation with all the electrons."}, "notes": ["A Bader charge is not an oxidation state: in a salt it's usually smaller, and in an alloy it also counts how the atoms share the space.", "Our own script averages the atoms' charges, and gives any maximum of the density on a bond between two like atoms of a non-metal or metalloid to those atoms.", "Electrons between the atoms, as in an electride, count as an atom's unless the density has a maximum there.", "The values leave out spin–orbit coupling."], "structure": {"cell": {"a": 3.788, "c": 5.214}, "sites": [["Ni", "1a", 0, 0, 0], ["Au", "1b", 0, 0, 0.5], ["Ge", "2d", "1/3", "2/3", 0.1943]], "relaxed_in": "r²SCAN", "starting_structure": "a calculated one, made by putting other elements into a structure from the Materials Project or the Crystallography Open Database and relaxing it with the learned potential PET-OMat"}, "values": {"mean_charges_e": {"Ni": -0.18, "Au": -0.48, "Ge": 0.33}, "mean_basin_volumes_Å3": {"Ni": 11.8, "Au": 21.4, "Ge": 15.8}}, "ground_state": {"method": "r²SCAN", "program": "our DFT code", "energy_above_hull_meV_per_atom": 42, "magnetic_order": "none"}, "run_times": {"this_property": ["Our DFT code, r²SCAN single point with Bader charges (4 atoms, 3,900 k-points): 24 s on 4 vCPUs (AMD EPYC)."]}}